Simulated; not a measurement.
{"formula": "Sc2ZrCo3", "space_group": "P-3m1", "property": "relaxed structure and formation energy", "method": {"name": "r²SCAN", "program": "dft", "known_error": "On magnetic metals in our tests, it missed measured formation enthalpies by 0.08 eV per atom and volumes by 2% on average. Its competing phases and elements may have used any of our builds. Put on one zero, their energies agreed within 0.13 meV per atom in nine of ten, but about one magnetic run in fifty ended in another state."}, "notes": ["A learned potential took the relaxation's first steps, and DFT finished it. No distortion of lower symmetry was looked for, except any that an order of spins or orbitals brings, so the crystal may be unstable against one.", "The hull is built from a list of measured and predicted phases of these elements, in the same method. Most of those were relaxed by a learned potential and then loosely by DFT, which in a few left the potential's cell as it was.", "In our tests the cohesive energies of 22 transition metals missed by 0.4 eV per atom on average, and a compound carries its elements' errors in proportion.", "The states at the Fermi level are averaged over about 0.1 eV.", "A label such as Sc1 counts that element's sites, in the structure's order.", "The formation energy is relative to hcp Sc (ferromagnetic in r²SCAN, unlike the real metal; the moments lower that metal by about 40 meV per Sc atom), ω-Zr (lower in r²SCAN than its usual form) and ferromagnetic fcc Co (lower in r²SCAN than its usual form).", "Our list of phases has no other structure of this formula, so none was compared.", "r²SCAN puts the magnetic metals Cr, Fe and Co too low in energy beside many of their compounds, so one that has been made can seem unstable, most of all where that element is among its competing phases. In our tests, the formation energies of CoSb, Co₂P, Zr₂Co, HfCo₂, FeGe, FeSi and Cr₃Si lay about 0.1 to 0.2 eV per atom above measured ones, but those of Pt's alloys with Cr or Fe (CrPt₃, FePt, FePt₃ and Fe₃Pt) lay about as far below.", "r²SCAN can give a metal moments that are too large, or that the real one lacks, and can choose the wrong order."], "values": {"formation_energy_eV_per_atom": -0.333, "energy_above_hull_meV_per_atom": 0, "cohesive_energy_eV_per_atom": 4.99, "band_gap_eV": 0.0, "states_at_fermi_level_per_eV_per_atom": 0.38, "unenhanced_sommerfeld_coefficient_mJ_per_K2_per_mol_of_atoms": 0.89, "density_g_per_cm3": 6.27, "volume_Å3_per_atom": 15.8, "magnetic_order": "ferromagnetic", "kind_of_order_is_decided_in_this_method": true, "net_moment_μB_per_formula_unit": 1.39, "dimensions_of_bonding": 3, "is_polar": false, "nearest_neighbours_Å": {"Zr–Co": 2.69, "Sc–Co": 2.71}, "neighbours": {"Sc1": "8 Co (6 at 2.75 and 2 at 2.76 Å) and 6 Sc at 3.14 Å", "Sc2": "8 Co (2 at 2.72 and 6 at 2.74 Å) and 6 Zr at 3.17 Å", "Sc3": "8 Co at 2.71 to 2.78 Å, 3 Sc at 3.14 Å and 3 Zr at 3.18 Å", "Zr": "8 Co at 2.69 to 2.76 Å and 6 Sc (3 at 3.17 and 3 at 3.18 Å)", "Co1": "5 Sc (1 at 2.72 and 4 at 2.76 Å), 3 Zr at 2.72 Å and 6 Co (3 at 3.15 and 3 at 3.16 Å)", "Co2": "4 Sc (3 at 2.74 and 1 at 2.78 Å), 4 Zr (3 at 2.74 and 1 at 2.76 Å) and 6 Co (3 at 3.15 and 3 at 3.17 Å)", "Co3": "1 Zr at 2.69 Å, 7 Sc (3 at 2.71, 1 at 2.72 and 3 at 2.75 Å) and 6 Co (3 at 3.16 and 3 at 3.19 Å)"}, "lowest_mixture_of_other_formulas": [{"formula": "Sc3ZrCo4", "space_group": "P4/mmm", "share_of_atoms": 0.667, "formation_energy_eV_per_atom": -0.325, "structure_is_from": "Alexandria"}, {"formula": "ScZrCo2", "space_group": "Fm-3m", "share_of_atoms": 0.333, "formation_energy_eV_per_atom": -0.344, "structure_is_from": "the Materials Project"}], "energy_above_that_mixture_meV_per_atom": -2}, "structure": {"cell": {"a": 4.471, "c": 10.955}, "sites": [["Sc", "1a", 0, 0, 0], ["Sc", "1b", 0, 0, 0.5], ["Sc", "2d", "1/3", "2/3", 0.1624], ["Zr", "2d", "1/3", "2/3", 0.6683], ["Co", "2c", 0, 0, 0.252], ["Co", "2d", "1/3", "2/3", 0.4161], ["Co", "2d", "1/3", "2/3", 0.9141]], "relaxed_in": "r²SCAN", "before_relaxation": {"source": "a calculated one from the Alexandria database", "space_group": "P-3m1", "cell": {"a": 4.457, "c": 10.917}, "sites": [["Sc", "1a", 0, 0, 0], ["Sc", "1b", 0, 0, 0.5], ["Sc", "2d", "1/3", "2/3", 0.1619], ["Zr", "2d", "1/3", "2/3", 0.6686], ["Co", "2c", 0, 0, 0.2518], ["Co", "2d", "1/3", "2/3", 0.4157], ["Co", "2d", "1/3", "2/3", 0.9141]]}}, "notes_on_the_results": {"notes": ["The relaxed crystal is itself among the listed phases, one from Alexandria."]}, "run_times": {"relaxation_and_ground_state": ["The learned potential PET-OMat, first guess at the structure, which DFT may not use (12 atoms): 9 s on 4 vCPUs (AMD EPYC).", "r²SCAN single point, 4 runs (12 atoms, spin-polarised): from 26 s (75 k-points) to 5.9 min (243 k-points, light settings) on 4 vCPUs, summing to 9.0 min.", "r²SCAN relaxation, 3 runs (spin-polarised): from 18 s (12 atoms, 243 k-points, 6 steps) to 75 s (24 atoms, 120 k-points, 4 steps) on 16 vCPUs, summing to 2.4 min.", "r²SCAN single point, 8 runs (12 atoms, light settings): from 14 s (243 k-points) to 57 s (243 k-points, spin-polarised) on 4 vCPUs, summing to 4.3 min.", "r²SCAN single point, 30 runs (spin-polarised): from 9 s (12 atoms, 400 k-points, light settings) to 3.3 min (24 atoms, 200 k-points, light settings) on 16 vCPUs, summing to 26 min.", "r²SCAN single point with band energies (12 atoms, 605 k-points, bands at 139 k-points, spin-polarised): 26 s on 16 vCPUs (AMD EPYC).", "Together these used 8.6 vCPU-hours."]}}